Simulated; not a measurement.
{"formula": "Th2Hg3Sn3", "space_group": "Pmmm", "property": "Bader charges", "method": {"name": "r²SCAN, with Bader's analysis of the density", "program": "our DFT code", "known_error": "In our tests on over 100 crystals, our DFT code's and VASP's mean charges of an element differed by 0.01 e in the median, and by about 0.3 e at most, in perchlorates, where our DFT code's match a calculation with all the electrons."}, "notes": ["Sites are numbered by element in the order of the structure's list, and are given only where an element's atoms differ by 0.05 e or more.", "A Bader charge is not an oxidation state: in a salt it's usually smaller, and in an alloy it also counts how the atoms share the space.", "Our own script averages the atoms' charges, and gives any maximum of the density on a bond between two like atoms of a non-metal or metalloid to those atoms.", "Electrons between the atoms, as in an electride, count as an atom's unless the density has a maximum there.", "The values leave out spin–orbit coupling."], "values": {"mean_charges_e": {"Th": 1.62, "Hg": -0.6, "Sn": -0.48}, "charges_of_unlike_sites_e": {"Sn1": -0.42, "Sn2": -0.52, "Sn3": -0.49}, "mean_basin_volumes_Å3": {"Th": 24.1, "Hg": 26.1, "Sn": 27.2}}, "structure": {"cell": {"a": 4.71, "b": 4.801, "c": 9.208}, "sites": [["Th", "2q", 0, 0, 0.2544], ["Hg", "1e", 0, 0.5, 0], ["Hg", "2t", 0.5, 0.5, 0.2417], ["Sn", "1b", 0.5, 0, 0], ["Sn", "1d", 0.5, 0, 0.5], ["Sn", "1g", 0, 0.5, 0.5]], "relaxed_in": "r²SCAN", "starting_structure": "a calculated one from the Open Quantum Materials Database"}, "ground_state": {"method": "r²SCAN", "program": "our DFT code", "energy_above_hull_meV_per_atom": 7, "magnetic_order": "none"}, "run_times": {"this_property": ["Our DFT code, r²SCAN single point with Bader charges (8 atoms, 448 k-points): 52 s on 4 vCPUs (Intel Xeon)."]}}